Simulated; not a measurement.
{"formula": "CoH2Br2", "space_group": "C2/m", "property": "orbital make-up of the electronic states", "method": {"name": "r²SCAN+U+rVV10 (U = 2.3 eV on Co), with Löwdin's projections of the states", "program": "our DFT code", "known_error": "In our tests on eleven compounds of Cr to Ni, VASP's U, which acts on other orbitals than our DFT code's, gave the d states 1 to 9 points more of the valence edge, in one made the lowest empty state another band's, and moved the d states' centre up by up to 0.4 eV and the anion's p down by up to 0.6 in the five where those were compared, while another choice of orbitals often changes a share by 10 to 60% of itself."}, "notes": ["Our DFT code projects the states on free atoms' orbitals, made orthogonal by Löwdin's method, and our own script averages over energy, so counts and shares are approximate.", "A shell's centre is the mean energy of the middle 80% of its filled states, over all its element's atoms, and its marks are the means around their 10% and 90% points. Its count includes its share of the bonds, so a formally empty shell has one too.", "Energies are from the valence-band top, and states are counted down to −12 eV, or −17 for Br 4p. A shell may have gaps between its marks, so its centre is a mean and needn't be a level. Weight in a distant band can pull a mark far out, and the centre too.", "The U lowers the filled states of the shell that it acts on and raises the empty ones, so these figures depend on its size.", "The shares of the highest filled and the lowest empty state are means over any states that are degenerate with them. Those within 0.3 eV can differ, since a flatter band nearby can outweigh that state.", "The rest of the states lies in shells that aren't named, such as most elements' outer s, or in no orbital, as between the atoms. Most metals' empty p shells aren't projected on, so their neighbours' counts and shares take in part of that weight.", "These states are calculated without spin–orbit coupling, which would split Br 4p.", "The remaining notes are on the crystal's structure and ground state.", "In our tests on five chlorides and bromides, the gap in r²SCAN with a U was up to 1.5 eV too narrow.", "r²SCAN+U+rVV10 can choose the wrong magnetic order, or give one to a crystal that really has none."], "caution": "The crystal's structure or ground state is in some doubt; see the notes after the results.", "structure": {"cell": {"a": 6.474, "b": 3.743, "c": 8.49, "beta": 90.47}, "sites": [["Co", "2a", 0, 0, 0], ["H", "4i", 0.0498, 0, 0.5223], ["Br", "4i", 0.3316, 0, 0.8303]], "relaxed_in": "r²SCAN+U+rVV10 (U = 2.3 eV on Co)", "starting_structure": "a calculated one from the Alexandria database"}, "values": {"filled_shells": {"Co 3d": {"electrons_per_atom": 7.3, "centre_eV": -3.39, "lower_mark_eV": -5.0, "upper_mark_eV": -1.0}, "H 1s": {"electrons_per_atom": 1.0, "centre_eV": -3.93, "lower_mark_eV": -4.3, "upper_mark_eV": -3.3}, "Br 4p": {"electrons_per_atom": 5.5, "centre_eV": -2.03, "lower_mark_eV": -4.2, "upper_mark_eV": -0.5}}, "shares_within_0.3_eV_of_the_valence_band_top_percent": {"Br 4p": 87, "Co 3d": 12}, "shares_within_0.3_eV_of_the_conduction_band_bottom_percent": {"Co 3d": 96, "Br 4p": 2, "the rest": 2}, "shares_of_the_highest_filled_state_percent": {"Br 4p": 87, "Co 3d": 13}, "shares_of_the_lowest_empty_state_percent": {"Co 3d": 92, "Br 4p": 1, "the rest": 7}, "other_spins_edge_below_the_valence_band_top_eV": 0.51, "other_spins_edge_above_the_conduction_band_bottom_eV": 2.19, "top_and_bottom_have_opposite_spins": true}, "ground_state": {"method": "r²SCAN+U+rVV10", "program": "our DFT code", "energy_above_hull_meV_per_atom": 11, "magnetic_order": "ferromagnetic", "kind_of_order_is_decided_in_this_method": false}, "notes_on_the_results": {"notes": ["The remaining notes are on the crystal's structure and ground state.", "The magnetic order is undecided, since the lowest states are too close to rank with confidence.", "The electrons with a U may settle in several states, and this is the lowest that a search found in this cell."]}, "run_times": {"this_property": ["Our DFT code, r²SCAN+U+rVV10 single point with density of states (5 atoms, 192 k-points, 2,023-point k-mesh for the density of states, spin-polarised): 21 s on 16 vCPUs (Intel Xeon)."]}}